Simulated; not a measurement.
{"formula": "MnCr2S4", "space_group": "Fd-3m", "property": "electric field gradients and quadrupole couplings", "method": {"name": "r²SCAN", "program": "dft", "known_error": "In our tests on 74 crystals, none a known magnet or with a U, 83 quadrupole couplings lay typically 10% from the measured ones, but small ones can be far off, and in four salts with nearly degenerate d orbitals Fe's Mössbauer splittings were mostly 1.6 to 3 times too large."}, "notes": ["The gradients are for atoms at rest. Vzz is the tensor's principal value of largest size. A coupling is the size of eQVzz/h, for the isotope's tabulated quadrupole moment Q (Stone, IAEA, INDC(NDS)-0833, 2021).", "The remaining notes are on the crystal's structure and ground state.", "r²SCAN can choose the wrong magnetic order, or give one to a crystal that really has none."], "caution": "The crystal's structure or ground state is in some doubt; see the notes after the results.", "values": {"sites": {"Mn": {"Vzz_1e21_V_per_m2": 0.0}, "Cr": {"Vzz_1e21_V_per_m2": -0.96, "asymmetry": 0.0, "isotope": "53Cr", "quadrupole_coupling_size_MHz": 3.5, "highest_NQR_line_MHz": 1.75}, "S": {"Vzz_1e21_V_per_m2": 0.55, "asymmetry": 0.0, "Vzz_axis": "along ⟨111⟩ (towards a neighbouring Mn)", "isotope": "33S", "quadrupole_coupling_size_MHz": 0.924, "highest_NQR_line_MHz": 0.462}}}, "structure": {"origin_choice": 2, "cell": {"a": 10.105}, "sites": [["Mn", "8a", 0.125, 0.125, 0.125], ["Cr", "16d", 0.5, 0.5, 0.5], ["S", "32e", 0.2612, 0.2612, 0.2612]], "relaxed_in": "r²SCAN", "starting_structure": "a measured one from the Crystallography Open Database"}, "ground_state": {"method": "r²SCAN", "program": "dft", "energy_above_hull_meV_per_atom": 0, "magnetic_order": "ferrimagnetic"}, "notes_on_the_results": {"notes": ["By Löwdin's projections, S's p orbital along the axis of Vzz holds 1.62 electrons, and the two across it 1.61 each on average. These counts move charge from anions to cations, so they compare only between sites with like neighbours, and to about 0.03 electron. So small an imbalance says little about the gradient.", "The gradients are those of the magnetic state, whose order, uneven filling of the orbitals or slight distortion can give a site a gradient or an asymmetry that the structure's symmetry forbids. Where it makes a site's atoms differ, the largest is given. Vzz runs from +0.43 to +0.55 at S. An NQR line leaves out the hyperfine field of that order, which would split it.", "The remaining notes are on the crystal's structure and ground state.", "Without a U, the gap in r²SCAN of a compound with moments on an open d shell can be several times too narrow."]}, "run_times": {"this_property": ["r²SCAN single point with electric field gradients (14 atoms, 6×6×6 k-mesh, spin-polarised): 31 s on 4 vCPUs (AMD EPYC).", "r²SCAN single point (14 atoms, 6×6×6 k-mesh, spin-polarised): 29 s on 4 vCPUs (AMD EPYC).", "Together these used 4.0 vCPU-minutes."]}}